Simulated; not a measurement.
{"formula": "Sr3LaTa3O12", "space_group": "R3m", "property": "Seebeck coefficient against doping and temperature", "of": {"carriers": "holes"}, "method": {"name": "Boltzmann equation at a constant relaxation time, on HSE06's bands with spin–orbit coupling, as our own script fitted them to its levels and r²SCAN's", "program": "The DFT code and BoltzTraP2 26.3.1", "known_error": "In our only tests with gaps over 1 eV in r²SCAN, on three oxides and TiCoSb, whose gaps reach 2.2 eV, it fell short of all 14 measured coefficients, typically by a third. Our checks add no k-points between the lines that a note describes, so a value can occasionally be off by several times what they show, above all where many bands cross near an edge, as in a supercell."}, "notes": ["Each mass is that of one parabolic band with as many holes and the same conductivity or Seebeck coefficient.", "The values without an axis are for grains of all orientations side by side.", "While one sign of carrier conducts, the coefficient depends on how the relaxation time changes with energy, and not on its length. The second set of values has scattering in proportion to the density of states, which in doped crystals missed measurements by more, nearly always falling short, and sometimes had the wrong sign.", "Doping only moves the Fermi level in the static crystal's bands, which is crude at 10²¹ per cm³. Phonon drag and polarons are left out, and whether the crystal can be so doped or so heated isn't calculated.", "The remaining notes are on the crystal's structure and ground state.", "In a wide-gap oxide of Ti, V, Nb, Ta, Mo or W, the gap in r²SCAN is typically 0 to 15% below the measured edge of absorption, by our tests.", "With spin–orbit coupling a gap in r²SCAN is usually too narrow, so it needn't be nearer the real one than the gap without."], "caution": "Some of these results are doubtful; see the notes after them.", "values": {"net_doping_per_cm3": [1e+18, 1e+19, 1e+20, 1e+21], "seebeck_coefficient_microvolt_per_K": {"300 K": [651, 454, 270, 130], "600 K": [778, 580, 384, 200], "900 K": [827, 629, 431, 237]}, "seebeck_coefficient_with_scattering_by_density_of_states_microvolt_per_K": {"300 K": [527, 330, 144, 32], "600 K": [663, 465, 271, 111], "900 K": [741, 543, 346, 168]}, "seebeck_coefficient_by_axis_microvolt_per_K": {"a": {"300 K": [645, 449, 266, 132], "600 K": [785, 587, 391, 210], "900 K": [836, 637, 440, 246]}, "c": {"300 K": [668, 471, 284, 125], "600 K": [757, 558, 361, 166], "900 K": [794, 596, 397, 200]}}, "conductivity_over_relaxation_time_1e18_per_ohm_m_s": {"300 K": [0.011, 0.11, 1.1, 7.8], "600 K": [0.0077, 0.077, 0.76, 6.9], "900 K": [0.0063, 0.063, 0.63, 6.0]}, "conductivity_over_relaxation_time_by_axis_1e18_per_ohm_m_s": {"a": {"300 K": [0.013, 0.13, 1.2, 8.5], "600 K": [0.0088, 0.088, 0.87, 7.9], "900 K": [0.0076, 0.075, 0.75, 7.2]}, "c": {"300 K": [0.0082, 0.082, 0.78, 6.5], "600 K": [0.0054, 0.054, 0.54, 4.7], "900 K": [0.0039, 0.039, 0.39, 3.5]}}, "fermi_level_below_the_valence_band_top_eV": {"300 K": [-0.12, -0.06, 0.0, 0.09], "600 K": [-0.33, -0.21, -0.09, 0.05], "900 K": [-0.55, -0.37, -0.19, 0.0]}, "conductivity_mass_in_electron_masses": {"300 K": [2.5, 2.5, 2.7, 3.6], "600 K": [3.7, 3.7, 3.7, 4.1], "900 K": [4.4, 4.4, 4.5, 4.7]}, "seebeck_mass_in_electron_masses": {"300 K": [3.4, 3.4, 3.7, 5.0], "600 K": [4.5, 4.5, 4.6, 4.8], "900 K": [4.4, 4.4, 4.4, 4.4]}, "highest_power_factor_over_relaxation_time_1e10_W_per_m_K2_s": {"300 K": 13, "600 K": 27, "900 K": 33}, "doping_at_that_power_factor_per_cm3": {"300 K": 1e+21, "600 K": 1e+21, "900 K": 1e+21}, "seebeck_coefficient_at_that_power_factor_microvolt_per_K": {"300 K": 130, "600 K": 200, "900 K": 237}, "gap_of_these_bands_eV": 4.68}, "structure": {"cell": {"a": 5.638, "c": 27.169}, "sites": [["Sr", "3a", 0, 0, 0], ["Sr", "3a", 0, 0, 0.1495], ["Sr", "3a", 0, 0, 0.5722], ["La", "3a", 0, 0, 0.4277], ["Ta", "3a", 0, 0, 0.2852], ["Ta", "3a", 0, 0, 0.7091], ["Ta", "3a", 0, 0, 0.8616], ["O", "9b", 0.1628, 0.8372, 0.4951], ["O", "9b", 0.1663, 0.8337, 0.9103], ["O", "9b", 0.1666, 0.8334, 0.3261], ["O", "9b", 0.1693, 0.8307, 0.7418]], "relaxed_in": "r²SCAN", "starting_structure": "a calculated one from the Materials Project"}, "ground_state": {"method": "r²SCAN", "program": "dft", "energy_above_hull_meV_per_atom": 33, "magnetic_order": "none"}, "notes_on_the_results": {"notes": ["The bands are r²SCAN's, corrected by a fit to HSE06's own levels at 35 k-points. Near the edges the fit misses a point that is left out of it by about 7 meV, on average.", "The bands have a gap of 4.68 eV, against a gap of 3.71 eV in r²SCAN with spin–orbit coupling. HSE06 places f bands only roughly, so these results would be unreliable if the narrow f bands of La lay near a band edge, which this calculation doesn't tell.", "Within 0.3 eV of their top, the valence bands have maxima at Γ (one valley), at a point near k = (0.14, 0, 1.29) (one valley, 0.05 eV lower), at the zone-boundary point k = (0, 0, 1.5) (one valley, in one spin–orbit branch, 0.12 eV lower), at a point near k = (0, 0, 1) (2 valleys, 0.13 eV lower) and further off at other points. Here k is in the reciprocal axes of the conventional cell. Valleys with a barrier of under 15 meV between them count as one. Where the coupling parts the spins, a valley that is named for a point may lie beside it. Where two bands cross, the interpolation can make the crossing look like a valley.", "The sums count the calculated bands' states within 1.2 eV of the band edges, with BoltzTraP2's limit on the Fermi function's argument (fd._FD_XMAX) set to 60. For the second set, our script finds the mean squared velocity at each energy in bins of 0.005 meV, on up to eight randomly shifted k-meshes.", "BoltzTraP2 interpolated the bands from 237 k-points that symmetry leaves distinct, and misses further points near the edges by about 1 meV. The crystal's lattice planes lie up to 9.1 Å apart, so each k-point near a band edge was put on a line of 16 across the zone, at right angles to those planes. As a check, the sums were repeated with lines of half as many, and with a Fourier series that is smoother from one line to the next, each time with other random shifts. That changes the given tables of Seebeck coefficients and conductivities by 3% or less, with a coefficient's size taken as at least 86 μV/K and at most 500.", "The highest power factor is sought among the dopings of 10¹⁷ to 10²¹ per cm³ that give the coefficient the carriers' own sign, and leave the Fermi level within 0.5 eV of the gap. At 300, 600 and 900 K it is still rising at one of those limits."]}, "run_times": {"this_property": ["r²SCAN+SOC single point with band energies, 5 runs (19 atoms, 32 k-points): from 13 s (bands at 5 k-points) to 2.4 min (bands at 70 k-points) on 16 vCPUs, summing to 4.0 min.", "Gaussian-process model of a hybrid's correction to the bands, 3 runs: 1 to 4 s each on 4 vCPUs (Intel Xeon), summing to 7 s.", "HSE06+SOC single point with band energies, 3 runs (19 atoms, 25 k-points, light settings): from 2.0 min (bands at 12 k-points) to 5.7 min (bands at 9 k-points) on 32 vCPUs, summing to 11 min.", "r²SCAN+SOC single point with band energies, 2 runs (19 atoms, 32 k-points): 2.3 min (bands at 82 k-points) and 2.4 min (bands at 83 k-points) on 16 vCPUs (Intel Xeon).", "BoltzTraP2, band interpolation and Boltzmann transport, 3 runs (19 atoms, 38 bands): from 49 s to 52 s (both of those: 237 irreducible k-points) on 4 vCPUs (Intel Xeon), summing to 2.5 min.", "BoltzTraP2, band interpolation and search for valleys (19 atoms, 38 bands, 78 irreducible k-points): 5 s on 4 vCPUs (Intel Xeon).", "Together these used 8.2 vCPU-hours."]}}